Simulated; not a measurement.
{"formula": "K3SbSe4", "space_group": "R3c", "property": "orbital make-up of the electronic states", "method": {"name": "r²SCAN+rVV10, with Löwdin's projections of the states", "program": "our DFT code", "known_error": "In our tests on 61 crystals, our DFT code and VASP agreed within 0.05 eV on a centre and 1 point on a share nine times in ten, but another choice of orbitals often changes a share by 10 to 60% of itself, and typically moves a centre by 0.1 eV, or by 0.3 for an early metal's d and 0.7 for a metal's p."}, "notes": ["Our DFT code projects the states on free atoms' orbitals, made orthogonal by Löwdin's method, and our own script averages over energy, so counts and shares are approximate.", "A shell's centre is the mean energy of the middle 80% of its filled states, over all its element's atoms, and its marks are the means around their 10% and 90% points. Its count includes its share of the bonds, so a formally empty shell has one too.", "Energies are from the valence-band top, and states are counted down to −17 eV. A shell may have gaps between its marks, so its centre is a mean and needn't be a level. Weight in a distant band can pull a mark far out, and the centre too.", "The shares of the highest filled and the lowest empty state are means over any states that are degenerate with them. Those within 0.3 eV can differ, since a flatter band nearby can outweigh that state.", "The rest of the states lies in shells that aren't named, such as most elements' outer s, or in no orbital, as between the atoms. Most metals' empty p shells aren't projected on, so their neighbours' counts and shares take in part of that weight.", "These states are calculated without spin–orbit coupling, which would split Sb 5p and Se 4p.", "The remaining notes are on the crystal's structure and ground state.", "The gap in r²SCAN+rVV10 is typically 20 to 30% too narrow, by our tests."], "structure": {"cell": {"a": 11.426, "c": 13.335}, "sites": [["K", "18b", 0.0058, 0.4723, 0], ["Sb", "6a", 0, 0, 0.0069], ["Se", "6a", 0, 0, 0.3202], ["Se", "18b", 0.0951, 0.5296, 0.735]], "relaxed_in": "r²SCAN+rVV10", "starting_structure": "a measured one from the Crystallography Open Database"}, "values": {"filled_shells": {"K 3p": {"electrons_per_atom": 6.0, "centre_eV": -13.02, "lower_mark_eV": -13.2, "upper_mark_eV": -12.7}, "Sb 5s": {"electrons_per_atom": 1.4, "centre_eV": -9.83, "lower_mark_eV": -13.5, "upper_mark_eV": -7.7}, "Sb 5p": {"electrons_per_atom": 2.6, "centre_eV": null, "lower_mark_eV": null, "upper_mark_eV": -3.0}, "Se 4p": {"electrons_per_atom": 4.8, "centre_eV": -1.26, "lower_mark_eV": -3.8, "upper_mark_eV": -0.3}}, "shares_within_0.3_eV_of_the_valence_band_top_percent": {"Se 4p": 98, "the rest": 2}, "shares_within_0.3_eV_of_the_conduction_band_bottom_percent": {"Se 4p": 66, "Sb 5s": 27, "the rest": 7}, "shares_of_the_highest_filled_state_percent": {"Se 4p": 99, "the rest": 1}, "shares_of_the_lowest_empty_state_percent": {"Se 4p": 62, "Sb 5s": 30, "the rest": 8}}, "ground_state": {"method": "r²SCAN+rVV10", "program": "our DFT code", "energy_above_hull_meV_per_atom": 0, "magnetic_order": "none"}, "notes_on_the_results": {"notes": ["Part of Sb 5p lies far down, among the s bands, which pull its lower mark down to −11.7 eV, and can pull its centre too, which comes out at −4.76 eV, so neither is given as a value.", "The highest energy at which K 3p holds most of the states is −12.49 eV, and the next band begins 0.65 eV above that."]}, "run_times": {"this_property": ["Our DFT code, r²SCAN+rVV10 single point with density of states (16 atoms, 4×4×4 k-mesh, 7×7×7 k-mesh for the density of states): 53 s on 16 vCPUs (AMD EPYC)."]}}